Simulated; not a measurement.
{"formula": "BaLa2Ir", "space_group": "R-3m", "property": "electric field gradients and quadrupole couplings", "method": {"name": "r²SCAN", "program": "dft", "known_error": "These runs use the DFT code's usual PAW data, as the ground state did."}, "notes": ["The gradients are for atoms at rest. Vzz is the tensor's principal value of largest size. A coupling is the size of eQVzz/h, for the isotope's tabulated quadrupole moment Q (Stone, IAEA, INDC(NDS)-0833, 2021).", "Spin–orbit coupling is left out, which can move the gradients at and beside Ir. In our tests it moved some heavy elements' by next to nothing, and Bi's in Bi₂Se₃ by over half.", "The gradients are those of the magnetic state, whose order, uneven filling of the orbitals or slight distortion can give a site a gradient or an asymmetry that the structure's symmetry forbids. Where it makes a site's atoms differ, the largest is given. An NQR line leaves out the hyperfine field of that order, which would split it."], "caution": "Some of these results are doubtful; see the notes after them.", "values": {"sites": {"Ba": {"Vzz_1e21_V_per_m2": -3.31, "asymmetry": 0.0, "isotope": "137Ba", "quadrupole_coupling_size_MHz": 18.9, "highest_NQR_line_MHz": 9.45}, "La": {"Vzz_1e21_V_per_m2": 3.73, "asymmetry": 0.0, "isotope": "139La", "quadrupole_coupling_size_MHz": 18.6, "highest_NQR_line_MHz": 3.98}, "Ir": {"Vzz_1e21_V_per_m2": -4.8, "asymmetry": 0.0, "Vzz_axis": "along c", "isotope": "191Ir", "quadrupole_coupling_size_MHz": 94.7, "highest_NQR_line_MHz": 47.3}}}, "structure": {"cell": {"a": 4.291, "c": 31.184}, "sites": [["Ba", "3a", 0, 0, 0], ["La", "6c", 0, 0, 0.2139], ["Ir", "3b", 0, 0, 0.5]], "relaxed_in": "r²SCAN", "starting_structure": "a calculated one from the Alexandria database"}, "ground_state": {"method": "r²SCAN", "program": "dft", "energy_above_hull_meV_per_atom": null, "magnetic_order": "antiferromagnetic"}, "notes_on_the_results": {"notes": ["At Ir, a coarser mesh of k-points changes the gradient by 7%.", "The gradient at Ir is less sure than the known error says.", "At Ba and La, a coarser mesh of k-points may change the gradient by up to a quarter, or by 0.04 × 10²¹ V/m² where it is small.", "The remaining notes are on the crystal's structure and ground state.", "DFT often gives a metal weak moments that the real one lacks, so this one's may not be real.", "We don't give the energy above the hull, which is in doubt."]}, "run_times": {"this_property": ["r²SCAN single point with electric field gradients (8 atoms, 1,323 k-points, spin-polarised): 3.5 min on 16 vCPUs (Intel Xeon).", "r²SCAN single point with electric field gradients on a coarser k-mesh as a check (8 atoms, 625 k-points, spin-polarised): 9.4 min on 4 vCPUs (Intel Xeon).", "Together these used 94 vCPU-minutes."]}}